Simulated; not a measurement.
{"formula": "BPBr6", "space_group": "Pnma", "property": "electric field gradients and quadrupole couplings", "method": {"name": "r²SCAN+rVV10", "program": "dft", "known_error": "In our tests on 74 crystals, 83 quadrupole couplings of various elements lay typically 10% from the measured ones, and within 25% four times in five, though small ones can be far off."}, "notes": ["The gradients are for atoms at rest. Vzz is the tensor's principal value of largest size. A coupling is the size of eQVzz/h, for the isotope's tabulated quadrupole moment Q (Stone, IAEA, INDC(NDS)-0833, 2021). A site's number counts its element's sites in the structure's order.", "The remaining notes are on the crystal's structure and ground state.", "In a crystal of molecules, the gap in r²SCAN+rVV10 was typically 35 to 45% narrower than by G₀W₀ in our tests."], "values": {"sites": {"B": {"Vzz_1e21_V_per_m2": 0.071, "asymmetry": 0.66, "isotope": "11B", "quadrupole_coupling_size_MHz": 0.07, "highest_NQR_line_MHz": 0.037}, "P": {"Vzz_1e21_V_per_m2": -8.56, "asymmetry": 0.01}, "Br1": {"Vzz_1e21_V_per_m2": 49.6, "asymmetry": 0.18, "Vzz_axis": "towards a neighbouring B", "isotope": "79Br", "quadrupole_coupling_size_MHz": 370, "highest_NQR_line_MHz": 186}, "Br2": {"Vzz_1e21_V_per_m2": 69.7, "asymmetry": 0.01, "Vzz_axis": "towards a neighbouring P", "isotope": "79Br", "quadrupole_coupling_size_MHz": 520, "highest_NQR_line_MHz": 260}, "Br3": {"Vzz_1e21_V_per_m2": 69.6, "asymmetry": 0.02, "Vzz_axis": "towards a neighbouring P", "isotope": "79Br", "quadrupole_coupling_size_MHz": 519, "highest_NQR_line_MHz": 260}, "Br4": {"Vzz_1e21_V_per_m2": 50.5, "asymmetry": 0.13, "Vzz_axis": "towards a neighbouring B", "isotope": "79Br", "quadrupole_coupling_size_MHz": 377, "highest_NQR_line_MHz": 189}}}, "structure": {"cell": {"a": 12.113, "b": 11.001, "c": 6.985}, "sites": [["B", "4c", 0.1472, 0.25, 0.0715], ["P", "4c", 0.1025, 0.25, 0.7966], ["Br", "4c", 0.0035, 0.25, 0.2123], ["Br", "4c", 0.2417, 0.25, 0.6017], ["Br", "8d", 0.0045, 0.0906, 0.729], ["Br", "8d", 0.2343, 0.0983, 0.1048]], "relaxed_in": "r²SCAN+rVV10", "starting_structure": "a calculated one from the Materials Project"}, "ground_state": {"method": "r²SCAN+rVV10", "program": "dft", "energy_above_hull_meV_per_atom": 0, "magnetic_order": "none"}, "notes_on_the_results": {"notes": ["By Löwdin's projections, Br2's p orbital along the axis of Vzz holds 1.27 electrons, and the two across it 1.91 each on average; Br3's p orbital along the axis of Vzz holds 1.27 electrons, and the two across it 1.91 each on average; Br4's p orbital along the axis of Vzz holds 1.39 electrons, and the two across it 1.91 each on average. These counts move charge from anions to cations, so they compare only between sites with like neighbours, and to about 0.03 electron. In our tests such counts followed large changes of a gradient, but not always those of about 10%."]}, "run_times": {"this_property": ["r²SCAN+rVV10 single point with electric field gradients (32 atoms, 54 k-points): 15 s on 16 vCPUs (AMD EPYC).", "r²SCAN+rVV10 single point (32 atoms, 54 k-points): 29 s on 16 vCPUs (AMD EPYC).", "Together these used 12 vCPU-minutes."]}}